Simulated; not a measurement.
{"formula": "ZrV4W", "space_group": "F-43m", "property": "plasma frequency and Fermi velocity", "method": {"name": "r²SCAN", "program": "The DFT code and BoltzTraP2 26.3.1", "known_error": "In our tests on 28 metals, its plasma frequencies missed the measured ones by 13% in the median and were mostly too high, most of all in the magnets Fe and FeSn, at 1.7 and 2.6 times the measured."}, "notes": ["BoltzTraP2 interpolated the bands from 195 irreducible k-points. The sums over the Fermi surface are at 300 K, without spin–orbit coupling. The plasma frequency is Drude's, unscreened. All electrons are taken to have one mean free path λ, which isn't calculated. Correlations that make electrons heavier are left out.", "These are the figures of the magnetic order that is given, and can change much with that order."], "caution": "The crystal's structure or ground state is in some doubt; see the notes after the results.", "structure": {"cell": {"a": 7.142}, "sites": [["Zr", "4a", 0, 0, 0], ["V", "16e", 0.6252, 0.6252, 0.6252], ["W", "4c", 0.25, 0.25, 0.25]], "relaxed_in": "r²SCAN", "starting_structure": "a calculated one from the Alexandria database"}, "values": {"plasma_frequency_eV": 2.94, "rms_fermi_velocity_1e5_m_per_s": 1.75, "resistivity_times_mean_free_path_1e-16_ohm_m2": 11.6, "spin_polarisation_of_current_percent": -6}, "ground_state": {"method": "r²SCAN", "program": "dft", "energy_above_hull_meV_per_atom": 60, "magnetic_order": "ferromagnetic", "kind_of_order_is_decided_in_this_method": false}, "notes_on_the_results": {"notes": ["The mean plasma frequency is 2.01 eV for the majority spin and 2.14 eV for the minority spin, which add in squares. In these sums the two spins have 0.68 and 0.95 states per eV and atom, with root-mean-square velocities of 1.86 and 1.67 × 10⁵ m/s. With one relaxation time, the current's spin polarisation is 6%, in favour of the minority spin.", "The remaining notes are on the crystal's structure and ground state.", "DFT often gives a metal weak moments that the real one lacks, so this one's may not be real."]}, "run_times": {"this_property": ["r²SCAN single point with band energies, 2 runs (6 atoms, 1,024 k-points, spin-polarised): 21 s (bands at 35 k-points) and 26 s (bands at 84 k-points) on 4 vCPUs (AMD EPYC).", "r²SCAN single point with band energies, 3 runs (6 atoms, 1,024 k-points, spin-polarised): from 14 s (bands at 195 k-points) to 19 s (bands at 320 k-points) on 16 vCPUs (AMD EPYC), summing to 52 s.", "BoltzTraP2, band interpolation and Boltzmann transport, 3 runs (6 atoms): from 12 s (11 bands, 35 irreducible k-points) to 15 s (12 bands, 195 irreducible k-points) on 4 vCPUs (AMD EPYC), summing to 40 s.", "Together these used 20 vCPU-minutes."]}}